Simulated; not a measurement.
{"formula": "YV2Al20", "space_group": "Fd-3m", "property": "optical response and colour of a metal", "method": {"name": "r²SCAN", "program": "dft", "known_error": "In our tests on 21 metals, its reflectance near 633 nm missed the measured one by 4 percentage points in the median, but by 19 to 28 in copper, TiN and AuAl₂, and in an earlier test by 38 in VN."}, "notes": ["The spectrum is that of independent particles, without local fields or spin–orbit coupling. The free electrons' damping isn't calculated, but taken as 0.1 eV. The transitions between bands are smeared by 0.1 eV, and their lifetimes, which would smooth peaks and dips, are left out.", "A reflectance is a flat surface's at normal incidence, and the colour is that of its mirror reflection in daylight. They and ε are means over polarisations. The film is free-standing and has that mean ε, and the sunlight is AM1.5G. The sphere is far smaller than the wavelength, and a value for a range is a mean over photon energy.", "The lowest plasmon is taken as the first energy at which ε₁ rises through zero with an ε₂ under 2, or under 5 if that zero is sharp. The strongest peak of energy loss can lie far higher. Over 8 eV ε₁ often grazes zero, so the plasmon can be many eV wide, and another zero could have counted. Its energy hasn't been tested against measurement."], "values": {"unscreened_plasma_energy_of_free_electrons_eV": 2.75, "lowest_plasmon_eV": 16.5, "interband_onset_eV": null, "reflectance_percent": {"450 nm": 64, "550 nm": 66, "633 nm": 68, "650 nm": 69}, "permittivity_at_633_nm": {"ε1": -12, "ε2": 28}, "interband_ε2": {"0.5 eV": 147, "0.75 eV": 125, "1 eV": 94, "1.25 eV": 62, "1.5 eV": 43, "2 eV": 28, "3 eV": 20, "5 eV": 7.7}, "plasmonic_quality_−ε1/ε2_at_633_nm": 0.42, "colour_CIELAB": {"L*": 85, "a*": 0, "b*": 2, "C*": 2}, "sunlight_absorbed_by_an_opaque_piece_percent": 28, "daylight_through_a_10_nm_film_percent": 14, "absorption_of_a_small_sphere_in_water_um2_per_um3": {"400 to 700 nm": 10, "700 to 1350 nm": 2.4}, "mean_interband_ε2_from_800_to_2500_nm": 91}, "structure": {"origin_choice": 2, "cell": {"a": 14.397}, "sites": [["Y", "8a", 0.125, 0.125, 0.125], ["V", "16d", 0.5, 0.5, 0.5], ["Al", "16c", 0, 0, 0], ["Al", "48f", 0.4868, 0.125, 0.125], ["Al", "96g", 0.0589, 0.0589, 0.3257]], "relaxed_in": "r²SCAN", "starting_structure": "a measured one from the Crystallography Open Database"}, "ground_state": {"method": "r²SCAN", "program": "dft", "energy_above_hull_meV_per_atom": 0, "magnetic_order": "none"}, "notes_on_the_results": {"notes": ["The mean ε₁ first rises through zero at 0.48 eV, but with an ε₂ of 157 that is too damped to count as a plasmon. The lowest zero that is sharp, or has little loss, is the plasmon at 16.50 eV.", "The mean ε₂ of the transitions between bands is already over 1 at 0.3 eV, the lowest energy that is looked at, so no onset is given. A clear window, in which it stays under 1 just above the plasmon, is looked for only where the plasmon lies under 5 eV.", "The absorption of a small sphere of it in water has no strong, clear peak between 0.5 and 5 eV, but rises to 40 μm² per μm³ by 5 eV. The sphere's plasmon needs ε₁ near −3.5 and a small ε₂."]}, "run_times": {"this_property": ["r²SCAN single point with independent-particle optics (46 atoms, 5×5×5 k-mesh, 251 empty bands): 25 min on 16 vCPUs (AMD EPYC)."]}}